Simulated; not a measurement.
{"formula": "SiS2", "space_group": "P2_1/c", "property": "Seebeck coefficient against doping and temperature", "of": {"carriers": "electrons"}, "method": {"name": "Boltzmann equation at a constant relaxation time, on HSE06's bands with spin–orbit coupling, as our own script fitted them to its levels and r²SCAN's", "program": "The DFT code and BoltzTraP2 26.3.1"}, "notes": ["BoltzTraP2 interpolated the bands from 283 k-points that symmetry leaves distinct, and misses further points near the edges by about 2 meV.", "Each mass is that of one parabolic band with as many electrons and the same conductivity or Seebeck coefficient.", "The values without an axis are for grains of all orientations side by side. In so low a symmetry the axes are the conductivity's principal ones, which are found anew at each doping and temperature.", "While one sign of carrier conducts, the coefficient depends on how the relaxation time changes with energy, and not on its length. The second set of values has scattering in proportion to the density of states, which in doped crystals missed measurements by more, nearly always falling short, and sometimes had the wrong sign.", "Doping only moves the Fermi level in the static crystal's bands, which is crude at 10²¹ per cm³. Phonon drag and polarons are left out, and whether the crystal can be so doped or so heated isn't calculated.", "The remaining notes are on the crystal's structure and ground state.", "The gap in r²SCAN+rVV10 is typically 20 to 30% too narrow, by our tests."], "caution": "Some of these results are doubtful; see the notes after them.", "values": {"net_doping_per_cm3": [1e+18, 1e+19, 1e+20, 1e+21], "seebeck_coefficient_microvolt_per_K": {"300 K": [-430, -238, -96, -62], "600 K": [-563, -369, -206, -108], "900 K": [-664, -468, -285, -141]}, "seebeck_coefficient_with_scattering_by_density_of_states_microvolt_per_K": {"300 K": [-375, -187, -39, -20], "600 K": [-466, -270, -92, -23], "900 K": [-535, -338, -152, -45]}, "seebeck_coefficient_by_axis_microvolt_per_K": {"best conducting": {"300 K": [-431, -240, -95, -60], "600 K": [-558, -364, -198, -100], "900 K": [-652, -456, -273, -130]}, "second": {"300 K": [-430, -238, -101, -75], "600 K": [-582, -389, -232, -128], "900 K": [-696, -500, -317, -164]}, "third": {"300 K": [-426, -234, -90, -44], "600 K": [-550, -356, -189, -83], "900 K": [-641, -444, -260, -118]}}, "conductivity_over_relaxation_time_1e18_per_ohm_m_s": {"300 K": [0.049, 0.48, 4.5, 33], "600 K": [0.044, 0.43, 4.1, 31], "900 K": [0.037, 0.37, 3.5, 29]}, "conductivity_over_relaxation_time_by_axis_1e18_per_ohm_m_s": {"best conducting": {"300 K": [0.074, 0.74, 7.1, 46], "600 K": [0.066, 0.66, 6.1, 43], "900 K": [0.054, 0.54, 5.1, 40]}, "second": {"300 K": [0.039, 0.39, 3.6, 36], "600 K": [0.037, 0.37, 3.6, 35], "900 K": [0.036, 0.36, 3.5, 34]}, "third": {"300 K": [0.033, 0.32, 2.9, 16], "600 K": [0.028, 0.27, 2.5, 15], "900 K": [0.022, 0.22, 2.0, 14]}}, "fermi_level_above_the_conduction_band_bottom_eV": {"300 K": [-0.06, 0.0, 0.12, 0.3], "600 K": [-0.19, -0.07, 0.08, 0.28], "900 K": [-0.36, -0.18, 0.01, 0.25]}, "conductivity_mass_in_electron_masses": {"300 K": [0.58, 0.58, 0.62, 0.86], "600 K": [0.65, 0.65, 0.7, 0.91], "900 K": [0.76, 0.76, 0.8, 0.96]}, "seebeck_mass_in_electron_masses": {"300 K": [0.61, 0.62, 0.73, 2.1], "600 K": [0.86, 0.88, 1.1, 2.0], "900 K": [1.3, 1.3, 1.4, 1.9]}, "highest_power_factor_over_relaxation_time_1e10_W_per_m_K2_s": {"300 K": 13, "600 K": 36, "900 K": 58}, "doping_at_that_power_factor_per_cm3": {"300 K": 7e+20, "600 K": 9e+20, "900 K": 1e+21}, "seebeck_coefficient_at_that_power_factor_microvolt_per_K": {"300 K": -72, "600 K": -113, "900 K": -141}, "with_a_coefficient_of_at_least_100_microvolt_per_K": {"highest_power_factor_over_relaxation_time_1e10_W_per_m_K2_s": {"300 K": 4.0}, "doping_at_that_power_factor_per_cm3": {"300 K": 9e+19}, "seebeck_coefficient_at_that_power_factor_microvolt_per_K": {"300 K": -100}}, "gap_of_these_bands_eV": 4.07}, "structure": {"cell": {"a": 6.192, "b": 7.814, "c": 5.843, "beta": 103.78}, "sites": [["Si", "4e", 0.1223, 0.1352, 0.1171], ["S", "4e", 0.2286, 0.6065, 0.5115], ["S", "4e", 0.2521, 0.1412, 0.4903]], "relaxed_in": "r²SCAN+rVV10", "starting_structure": "a calculated one from the Materials Project"}, "ground_state": {"method": "r²SCAN+rVV10", "program": "dft", "energy_above_hull_meV_per_atom": 0, "magnetic_order": "none"}, "notes_on_the_results": {"notes": ["The bands are r²SCAN's, corrected by a fit to HSE06's own levels at 57 k-points. Near the edges the fit misses a point that is left out of it by about 3 meV, on average.", "The bands have a gap of 4.07 eV, against a gap of 3.41 eV in r²SCAN with spin–orbit coupling.", "Within 0.3 eV of their bottom, the conduction bands have minima at Γ (one valley), at a point near k = (0.3, 0, −0.56) (2 valleys, 0.20 eV higher) and at a point near k = (0.47, 0, −0.31) (2 valleys, 0.20 eV higher). Here k is in the reciprocal axes of the conventional cell. Valleys with a barrier of under 15 meV between them count as one.", "The highest power factor is sought among the dopings of 10¹⁷ to 10²¹ per cm³ that give the coefficient the carriers' own sign, and leave the Fermi level within 0.5 eV of the gap. At 900 K it is still rising at one of those limits. At 300 K its coefficient is under 100 μV/K in size, so the carriers' own conduction of heat would leave a poor thermoelectric."], "on_the_method": {"known_error": "In our only tests with gaps over 1 eV in r²SCAN, on three oxides and TiCoSb, whose gaps reach 2.2 eV, it fell short of all 14 measured coefficients, typically by a third."}}, "run_times": {"this_property": ["r²SCAN single point, 2 runs (12 atoms): 7 s (36 k-points) and 8 s (150 k-points) on 4 vCPUs.", "r²SCAN single point with band energies, 2 runs (12 atoms, 36 k-points): 8 s (bands at 20 k-points) and 20 s (bands at 109 k-points) on 4 vCPUs (Intel Xeon 6975P-C).", "r²SCAN+SOC single point with band energies, 7 runs (12 atoms, 36 k-points): from 5 s (bands at 9 k-points) to 20 s (bands at 109 k-points) on 16 vCPUs (AMD EPYC), summing to 85 s.", "Gaussian-process model of a hybrid's correction to the bands, 3 runs: 2 s each on 4 vCPUs (AMD EPYC), summing to 6 s.", "HSE06+SOC single point with band energies, 2 runs (12 atoms, 20 k-points, light settings): 2.0 min (bands at 20 k-points) and 4.6 min (bands at 28 k-points) on 16 vCPUs.", "BoltzTraP2, band interpolation and Boltzmann transport (12 atoms, 12 bands, 283 irreducible k-points): 5 s on 4 vCPUs (AMD EPYC).", "BoltzTraP2, band interpolation and search for valleys (12 atoms, 12 bands, 283 irreducible k-points): 3 s on 4 vCPUs (AMD EPYC).", "Together these used 2.2 vCPU-hours."]}}